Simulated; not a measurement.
{"formula": "HfVS4", "space_group": "C2/m", "property": "magnetic moments under pressure", "method": {"name": "r²SCAN+rVV10, from cells of slightly less and more volume with the shape and atoms relaxed, at 0 K", "program": "dft", "known_error": "In our tests of r²SCAN on three strongly magnetic metals, the net moment's fall with pressure was within 12% of the measured one in two of them, but three times too small in YFe₂, and in 29 crystals whose d ln m/d ln V was 1 or more, another meta-GGA found no magnetic order in half, and typically differed by a factor of two in the rest."}, "notes": ["Its molecules, chains or layers are only weakly bound to one another, so the modulus, and any slope per GPa, is rough.", "The values leave out spin–orbit coupling.", "The remaining notes are on the crystal's structure and ground state.", "Without a U, r²SCAN+rVV10 can turn an insulating sulfide or selenide with moments into a metal, as r²SCAN did GaV₄S₈ in our tests, though most such metals had no gap in HSE06 either.", "r²SCAN+rVV10 can give a metal moments that are too large, or that the real one lacks, and can choose the wrong order."], "caution": "The crystal's structure or ground state is in some doubt; see the notes after the results.", "values": {"log_moment_slope_with_log_volume": 0.12, "hydrostatic_bulk_modulus_GPa": 31.2}, "structure": {"cell": {"a": 13.039, "b": 3.469, "c": 5.994, "beta": 117.12}, "sites": [["Hf", "2a", 0, 0, 0], ["V", "2d", 0, 0.5, 0.5], ["S", "4i", 0.1206, 0, 0.7704], ["S", "4i", 0.3744, 0, 0.6965]], "relaxed_in": "r²SCAN+rVV10", "starting_structure": "a guess, made by putting other elements into a known structure and scaling its cell"}, "ground_state": {"method": "r²SCAN+rVV10", "program": "dft", "energy_above_hull_meV_per_atom": 86, "magnetic_order": "ferromagnetic", "kind_of_order_is_decided_in_this_method": false}, "notes_on_the_results": {"notes": ["With 2% less and more volume (steps of 0.02 in ln V), and the shape and atoms relaxed, in the same magnetic order, the pressure changes by +0.69 and −0.56 GPa, which is a bulk modulus of 31.2 GPa. Each 1% of volume changes a by 0.61%, b by 0.14% and c by 0.12%, and the angles too.", "The integral of the spin density's size, which is 0.30 μB per atom, changes by −0.09% when squeezed and by +0.38% when stretched, so d ln m/d ln V is 0.12. The net moment doesn't change.", "The remaining notes are on the crystal's structure and ground state.", "The magnetic order is undecided, since the lowest states are too close to rank with confidence."]}, "run_times": {"this_property": ["r²SCAN+rVV10 relaxation in a fixed cell, 9 runs (6 atoms, 784 k-points, spin-polarised): from 16 s (2 steps) to 2.3 min (4 steps) on 16 vCPUs, summing to 6.6 min."]}}